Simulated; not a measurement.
{"formula": "Cs4Rb3NaCl8", "space_group": "R-3m", "property": "refractive index and optical absorption", "method": {"name": "r²SCAN+rVV10 by independent particles, moved to HSE06's gap, without excitons, local fields, phonons or spin–orbit coupling", "program": "dft", "known_error": "In our tests on 54 crystals with direct gaps over 1.2 eV, it missed the refractive index measured below the gap by 3% on average, while Abbe numbers were about a quarter too high, and absorption near the edge was often only half the measured."}, "notes": ["The onsets rest on HSE06's gap, which is too narrow in such halides, and leave out excitons, which lower a real edge and so take back part of that error. In our tests on five, that gap lay from 1.5 eV under the measured edge of absorption to 0.3 above it.", "The remaining notes are on the crystal's structure and ground state.", "The gap of a halide in r²SCAN+rVV10 is typically 25 to 35% too narrow, by our tests."], "structure": {"cell": {"a": 9.315, "c": 23.244}, "sites": [["Cs", "3a", 0, 0, 0], ["Cs", "9e", 0.5, 0, 0], ["Rb", "9d", 0.5, 0, 0.5], ["Na", "3b", 0, 0, 0.5], ["Cl", "6c", 0, 0, 0.2442], ["Cl", "18h", 0.1576, 0.8424, 0.5736]], "relaxed_in": "r²SCAN+rVV10", "starting_structure": "a calculated one from the Alexandria database"}, "values": {"refractive_index_at_long_wavelengths": 1.57, "electronic_permittivity": 2.47, "refractive_index_at_589_nm": 1.59, "birefringence_at_long_wavelengths": 0.002, "birefringence_at_589_nm": 0.002, "abbe_number": 48, "onset_of_direct_absorption_at_1_per_μm_eV": 6.16, "onset_above_band_gap_eV": 0.04, "onset_of_direct_absorption_at_10_per_μm_eV": 6.8, "direct_absorption_at_589_nm_per_μm": 0, "efficiency_of_an_ideal_solar_cell_0.5_μm_thick_by_direct_absorption_percent": 0.0}, "ground_state": {"method": "r²SCAN+rVV10", "program": "dft", "energy_above_hull_meV_per_atom": 53, "magnetic_order": "none"}, "notes_on_the_results": {"notes": ["Every transition is moved up by 0.81 eV, which makes the least direct gap 6.13 eV, as in HSE06. That is also its band gap. The calculated cell is nearly 4 copies of a smaller one, whose bands it folds together, so the least direct gap here may be an indirect gap of that smaller cell.", "The transition across r²SCAN+rVV10's least direct gap, at Γ in this cell's folded zone, is allowed: its Kane energy 2|p|²/m is 2.94 eV, as a mean over polarisations (1.7 across c and 5.4 along c). That is summed over the 3 transitions within about 0.03 eV of the lowest. Another strong transition lies only 0.05 eV higher, and isn't counted.", "The polarisations' onsets lie close together: their spread, from where one reaches 1 per μm to where all do, is 0.04 eV.", "Up to 13 eV, the mean ε₂, smoothed by 0.1 eV, has peaks of 2.9 at 9.0 eV, 3.5 at 10.7 eV and 2.7 at 11.7 eV."]}, "run_times": {"this_property": ["HSE06 single point with band energies (16 atoms, 2×2×2 k-mesh, bands at 1 k-point): 30 s on 16 vCPUs (Intel Xeon).", "r²SCAN+rVV10 single point with independent-particle optics (16 atoms, 3×3×3 k-mesh, 163 bands, k·p interpolation between the k-points): 64 s on 4 vCPUs (Intel Xeon).", "r²SCAN+rVV10 single point with independent-particle optics (16 atoms, 3×3×3 k-mesh, 1 k-point for the optics, 53 empty bands): 49 s on 4 vCPUs (Intel Xeon).", "Together these used 16 vCPU-minutes."]}}